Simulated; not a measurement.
{"formula": "RbMnICl2", "space_group": "P2_1/m", "property": "Bader charges", "method": {"name": "r²SCAN+U+rVV10 (U = 1.7 eV on Mn), with Bader's analysis of the density", "program": "our DFT code", "known_error": "In our tests on over 100 crystals, our DFT code's and VASP's mean charges of an element differed by 0.01 e in the median, and by about 0.3 e at most, in perchlorates, where our DFT code's match a calculation with all the electrons."}, "notes": ["A Bader charge is not an oxidation state: in a salt it's usually smaller, and in an alloy it also counts how the atoms share the space.", "Our own script averages the atoms' charges, and gives any maximum of the density on a bond between two like atoms of a non-metal or metalloid to those atoms.", "The values leave out spin–orbit coupling.", "The remaining notes are on the crystal's structure and ground state.", "In our tests on five chlorides and bromides, the gap in r²SCAN with a U was up to 1.5 eV too narrow.", "With spin–orbit coupling a gap in r²SCAN+U+rVV10 is usually too narrow, so it needn't be nearer the real one than the gap without.", "r²SCAN+U+rVV10 can choose the wrong magnetic order, or give one to a crystal that really has none."], "caution": "The crystal's structure or ground state is in some doubt; see the notes after the results.", "values": {"mean_charges_e": {"Rb": 0.85, "Mn": 1.37, "I": -0.7, "Cl": -0.76}, "mean_basin_volumes_Å3": {"Rb": 29.1, "Mn": 13.7, "I": 57.7, "Cl": 32.7}}, "structure": {"cell": {"a": 8.569, "b": 5.311, "c": 7.451, "beta": 93.36}, "sites": [["Rb", "2e", 0.1645, 0.25, 0.2742], ["Mn", "2e", 0.4489, 0.25, 0.813], ["I", "2e", 0.131, 0.25, 0.7684], ["Cl", "2e", 0.5321, 0.25, 0.1337], ["Cl", "2e", 0.6443, 0.25, 0.6094]], "relaxed_in": "r²SCAN+U+rVV10 (U = 1.7 eV on Mn)", "starting_structure": "a calculated one from the Alexandria database"}, "ground_state": {"method": "r²SCAN+U+rVV10", "program": "our DFT code", "energy_above_hull_meV_per_atom": 64, "magnetic_order": "antiferromagnetic"}, "notes_on_the_results": {"notes": ["The basins leave out 2% of the cell, where the density is under 0.001 electrons per bohr³.", "The remaining notes are on the crystal's structure and ground state.", "The crystal's relaxation moved far from the starting structure."]}, "run_times": {"this_property": ["Our DFT code, r²SCAN+U+rVV10 single point with Bader charges (20 atoms, 4×4×4 k-mesh, spin-polarised): 2.5 min on 16 vCPUs (Intel Xeon)."]}}